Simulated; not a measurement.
{"formula": "Ta5Ga3", "space_group": "I4/mcm", "property": "pair of antisites", "of": {"defect": "Ga and Ta on each other's sites", "charge": 0}, "method": {"name": "r²SCAN supercell, relaxed in a fixed cell", "program": "dft", "known_error": "It wasn't checked against measurement; in our tests larger cells changed it by up to 0.52 eV, and may change it by more where the two atoms aren't neighbours or leave their sites."}, "notes": ["Two nearby atoms of unlike elements, from among Ga and Ta, were exchanged in a supercell of 48 atoms that repeats every 10.2 Å, and all atoms were relaxed in the fixed cell.", "An element's sites are numbered in the order in which the structure lists them.", "The values leave out spin–orbit coupling."], "structure": {"cell": {"a": 10.207, "c": 5.095}, "sites": [["Ta", "4b", 0, 0.5, 0.25], ["Ta", "16k", 0.0756, 0.2215, 0], ["Ga", "4a", 0, 0, 0.25], ["Ga", "8h", 0.1654, 0.6654, 0]], "relaxed_in": "r²SCAN", "starting_structure": "a calculated one from the Materials Project"}, "values": {"energy_to_exchange_two_nearby_atoms_eV": 2.44}, "ground_state": {"method": "r²SCAN", "program": "dft", "energy_above_hull_meV_per_atom": 14, "magnetic_order": "none"}, "notes_on_the_results": {"notes": ["The cheapest pair is Ga2–Ta1 (2.71 Å), whose exchange takes 2.44 eV.", "The mean distance to the atoms that were nearest to each site goes from 2.80 to 2.84 Å with Ta on Ga2's site (1 Ga and 9 Ta, which end at 2.68 to 2.97 Å) and from 2.65 to 2.69 Å with Ga on Ta1's site (3 Ta and 3 Ga, which end at 2.56 to 2.80 Å).", "A learned potential (PET-OMat) gave DFT its first guesses, and found no other low minimum by pushing the atoms around this pair, leaving aside any in which it goes back. Also relaxed: Ga2–Ta2 (2.71 Å), 0.16 eV higher; Ga2–Ta2 (2.72 Å), 0.31 eV higher; Ga2–Ta2 (2.94 Å), 0.44 eV higher. That comparison is only on the relaxation's coarser k-points. Further pairs were relaxed only with that potential, which puts Ga1–Ta2 (2.71 Å), Ga1–Ta1 (5.70 Å) and Ga1–Ta1 (5.10 Å) higher, though it can misrank them."]}, "run_times": {"this_property": ["The learned potential PET-OMat, relaxations of a supercell with an antisite pair (48 atoms, 7 defect positions): 37 s on 16 vCPUs (AMD EPYC).", "r²SCAN relaxation in a fixed cell, 5 runs (48 atoms, 3×3×3 k-mesh): from 26 s to 87 s (both of those: 5 steps) on 16 vCPUs, summing to 5.8 min.", "r²SCAN single point, 10 runs: from 36 s (48 atoms, 3×3×3 k-mesh, spin-polarised) to 3.6 min (48 atoms, 200 k-points) on 16 vCPUs, summing to 21 min.", "r²SCAN single point (16 atoms, 81 k-points): 25 s on 4 vCPUs (Intel Xeon).", "Together these used 7.3 vCPU-hours.", "Its runs, timed or not, include those on the perfect crystal."]}}